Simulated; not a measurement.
{"formula": "Li2HgCl4", "space_group": "P-42m", "property": "refractive index and optical absorption", "method": {"name": "r²SCAN+rVV10 by independent particles, moved to HSE06's gap, without excitons, local fields, phonons or spin–orbit coupling", "program": "dft", "known_error": "In our tests on 54 crystals with direct gaps over 1.2 eV, it missed the refractive index measured below the gap by 3% on average, while Abbe numbers were about a quarter too high, and absorption near the edge was often only half the measured."}, "notes": ["The onsets rest on HSE06's gap, which is too narrow in such halides, and leave out excitons, which lower a real edge and so take back part of that error. In our tests on five, that gap lay from 1.5 eV under the measured edge of absorption to 0.3 above it.", "The remaining notes are on the crystal's structure and ground state.", "The gap of a halide in r²SCAN+rVV10 is typically 25 to 35% too narrow, by our tests."], "values": {"refractive_index_at_long_wavelengths": 1.76, "electronic_permittivity": 3.09, "refractive_index_at_589_nm": 1.8, "birefringence_at_long_wavelengths": 0.002, "birefringence_at_589_nm": 0.0, "abbe_number": 25, "onset_of_direct_absorption_at_1_per_μm_eV": 4.13, "onset_above_band_gap_eV": 0.02, "onset_of_direct_absorption_at_10_per_μm_eV": 4.65, "direct_absorption_at_589_nm_per_μm": 0, "efficiency_of_an_ideal_solar_cell_0.5_μm_thick_by_direct_absorption_percent": 0.0}, "structure": {"cell": {"a": 5.455, "c": 5.597}, "sites": [["Li", "2e", 0.5, 0, 0], ["Hg", "1b", 0.5, 0.5, 0.5], ["Cl", "4n", 0.2351, 0.2351, 0.2381]], "relaxed_in": "r²SCAN+rVV10", "starting_structure": "a calculated one from the Alexandria database"}, "ground_state": {"method": "r²SCAN+rVV10", "program": "dft", "energy_above_hull_meV_per_atom": 55, "magnetic_order": "none"}, "notes_on_the_results": {"notes": ["Every transition is moved up by 0.93 eV, which makes the least direct gap 4.11 eV, as in HSE06. That is also its band gap.", "The transition across r²SCAN+rVV10's least direct gap, at Γ, is allowed: its Kane energy 2|p|²/m is 3.19 eV, as a mean over polarisations (4.8 across c and 0.00 along c). That is summed over the 2 transitions within about 0.03 eV of the lowest. Another strong transition lies only 0.06 eV higher, and isn't counted.", "The polarisations' onsets lie close together: their spread, from where one reaches 1 per μm to where all do, is 0.06 eV.", "Up to 11 eV, the mean ε₂, smoothed by 0.1 eV, has peaks of 3.6 at 5.3 eV, 0.69 at 7.0 eV and 5.8 at 10.1 eV.", "The remaining notes are on the crystal's structure and ground state.", "Another structure of this formula, one built by analogy with a form of Li₂ZnCl₄, in space group Fd-3m, lies 31 meV per atom below the crystal."]}, "run_times": {"this_property": ["HSE06 single point with band energies (7 atoms, 32 k-points, bands at 1 k-point): 7 s on 16 vCPUs (Intel Xeon).", "r²SCAN+rVV10 single point with independent-particle optics (7 atoms, 5×5×5 k-mesh, 59 bands, k·p interpolation between the k-points): 33 s on 4 vCPUs (Intel Xeon).", "r²SCAN+rVV10 single point with independent-particle optics (7 atoms, 5×5×5 k-mesh, 1 k-point for the optics, 15 empty bands): 18 s on 4 vCPUs (Intel Xeon).", "Together these used 5.3 vCPU-minutes."]}}